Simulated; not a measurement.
{"formula": "Mg2Mn3O8", "space_group": "C2/m", "property": "effective masses", "method": {"name": "r²SCAN+U without spin–orbit coupling or phonons, as the bare bands' conductivity masses, averaged over each edge's carriers at 300 K", "program": "The DFT code and BoltzTraP2 26.3.1"}, "notes": ["A carrier's mass is the harmonic mean over directions.", "The distance to the next band is the least at one k-point, among the states within 0.1 eV of the edge.", "The masses are averaged over magnetic domains.", "The moments are held in their order, which a real crystal may have lost at 300 K. Another order, even of nearly the same energy, can halve or double a heavy mass.", "These masses can depend strongly on the U, and with the same U two codes differed by a quarter in one of our tests. Real carriers in such a crystal may hop as small polarons, which are left out.", "The remaining notes are on the crystal's structure and ground state.", "In our tests on oxides, the gap in r²SCAN with a U missed measured ones by 0.5 eV on average, and was about as often too wide as too narrow.", "r²SCAN+U can choose the wrong magnetic order, or give one to a crystal that really has none."], "caution": "Some of these results are doubtful; see the notes after them.", "structure": {"cell": {"a": 10.092, "b": 5.678, "c": 4.829, "beta": 107.95}, "sites": [["Mg", "4i", 0.279, 0, 0.8577], ["Mn", "2a", 0, 0, 0], ["Mn", "4h", 0, 0.2604, 0.5], ["O", "4i", 0.1036, 0, 0.4016], ["O", "4i", 0.3932, 0, 0.5777], ["O", "8j", 0.1133, 0.2268, 0.8921]], "relaxed_in": "r²SCAN+U (U = 1.7 eV on Mn)", "starting_structure": "a calculated one from the Materials Project"}, "values": {"electron_mass_mₑ": 3.7, "electron_masses_by_direction_mₑ": {"along b": 3.5, "normal to the bc plane": 3.5, "along c": 4.1}, "electron_density_of_states_mass_mₑ": 4.8, "effective_density_of_conduction_states_at_300_K_per_cm3": 2.6e+20, "distance_to_the_next_conduction_band_of_its_spin_eV": 0.01, "hole_mass_mₑ": 6.1, "hole_masses_by_direction_mₑ": {"along b": 4.2, "at 9° from the normal to the bc plane": 5.6, "at 9° from c": 12}, "hole_density_of_states_mass_mₑ": 10, "effective_density_of_valence_states_at_300_K_per_cm3": 7.9e+20, "distance_to_the_next_valence_band_of_its_spin_eV": 0.08}, "ground_state": {"method": "r²SCAN+U", "program": "dft", "energy_above_hull_meV_per_atom": 6, "magnetic_order": "antiferromagnetic"}, "notes_on_the_results": {"notes": ["The magnetic cell is twice as large as the crystal's primitive cell. That folds the bands, so the next band can be the same one, brought from another wavevector.", "The remaining notes are on the crystal's structure and ground state.", "The crystal lies 6 meV per atom above another structure of this formula, one built by analogy with a form of Ca₂Pt₃O₈, in space group R-3m."], "on_the_method": {"known_error": "We have no test on magnets or on bands as narrow as its electrons' and holes', whose masses depend strongly on the functional and the U, and whose real carriers often hop as small polarons."}}, "run_times": {"this_property": ["r²SCAN+U single point with band energies, 6 runs (26 atoms, 192 k-points, spin-polarised): from 26 s (bands at 2 k-points) to 1.7 min (bands at 320 k-points) on 16 vCPUs, summing to 5.8 min.", "BoltzTraP2, band interpolation and Boltzmann transport (26 atoms, 18 bands, 548 irreducible k-points): 18 s on 4 vCPUs (AMD EPYC).", "Together these used 94 vCPU-minutes."]}}